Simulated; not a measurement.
{"formula": "CoNi", "space_group": "P4/mmm", "property": "orbital make-up of the electronic states", "method": {"name": "r²SCAN, with Löwdin's projections of the states", "program": "our DFT code", "known_error": "In our tests on 61 crystals, our DFT code and VASP agreed within 0.05 eV on a centre and 1 point on a share nine times in ten, but another choice of orbitals often changes a share by 10 to 60% of itself, and typically moves a centre by 0.1 eV, or by 0.3 for an early metal's d and 0.7 for a metal's p."}, "notes": ["Our DFT code projects the states on free atoms' orbitals, made orthogonal by Löwdin's method, and our own script averages over energy, so counts and shares are approximate.", "A shell's centre is the mean energy of the middle 80% of its filled states, over all its element's atoms, and its marks are the means around their 10% and 90% points. Its count includes its share of the bonds, so a formally empty shell has one too.", "Energies are from the Fermi level, and states are counted down to −12 eV. A shell may have gaps between its marks, so its centre is a mean and needn't be a level. Weight in a distant band can pull a mark far out, and the centre too.", "Densities of states are of both spins, and are converged to about 5%, except beside narrow peaks and in dips. Those at the Fermi level are averaged over about 0.1 eV, so beside a steep edge they take in its tail.", "The rest of the states lies in shells that aren't named, such as most elements' outer s, or in no orbital, as between the atoms. Most metals' empty p shells aren't projected on, so their neighbours' counts and shares take in part of that weight.", "The remaining notes are on the crystal's structure and ground state.", "r²SCAN puts the magnetic metals Cr, Fe and Co too low in energy beside many of their compounds, so one that has been made can seem unstable, most of all where that element is among its competing phases.", "r²SCAN can give a metal moments that are too large, or that the real one lacks, and can choose the wrong order."], "structure": {"cell": {"a": 2.43, "c": 3.602}, "sites": [["Co", "1a", 0, 0, 0], ["Ni", "1d", 0.5, 0.5, 0.5]], "relaxed_in": "r²SCAN", "starting_structure": "a calculated one from the Alexandria database"}, "values": {"filled_shells": {"Co 3d": {"electrons_per_atom": 7.7, "centre_eV": -3.0, "lower_mark_eV": -5.1, "upper_mark_eV": -0.9}, "Ni 3d": {"electrons_per_atom": 8.8, "centre_eV": -2.42, "lower_mark_eV": -4.5, "upper_mark_eV": -1.0}}, "states_at_the_fermi_level_per_eV_per_atom": 0.62, "mean_states_per_eV_per_atom_in_ranges_from_the_fermi_level": {"−1.5 to 0 eV": 1.33, "−0.3 to 0 eV": 0.8, "0 to 0.3 eV": 0.72, "0 to 1.5 eV": 0.98}, "shares_at_the_fermi_level_percent": {"Co 3d": 53, "Ni 3d": 33, "the rest": 14}, "states_at_the_fermi_level_per_eV_per_atom_of_its_element": {"Co 3d": 0.65, "Ni 3d": 0.41}}, "ground_state": {"method": "r²SCAN", "program": "our DFT code", "energy_above_hull_meV_per_atom": 12, "magnetic_order": "ferromagnetic"}, "notes_on_the_results": {"notes": ["Within 1.5 eV of the Fermi level the density of states, per eV and atom and averaged over about 0.1 eV, is highest (3.21) at −1.45 eV. Within 1.5 eV of the Fermi level it is lowest (0.34) at the upper end of that range.", "The remaining notes are on the crystal's structure and ground state.", "The crystal lies 12 meV per atom above another structure of this formula, one from our own calculations in space group Pmma."]}, "run_times": {"this_property": ["Our DFT code, r²SCAN single point with density of states (2 atoms, 1,960 k-points, 13,122-point k-mesh for the density of states, spin-polarised): 25 s on 4 vCPUs (AMD EPYC)."]}}